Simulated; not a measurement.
{"formula": "Ba5Ta4O15", "space_group": "P-3m1", "property": "the electronic and static permittivities, Born charges and optical vibrations at Γ", "method": {"name": "the dielectric response, starting from the crystal as relaxed in revPBE+D3", "program": "our DFT code", "run_in": "revPBE+D3", "as_run": ["Our DFT code calculated the response to a field and the vibrations at Γ by perturbation theory in revPBE+D3, for the relaxed crystal. The k-mesh may be coarse for the vibrations. It wasn't refined further, since a small error in their forces would change the static permittivity by under 4%."], "by_quantity": ["birefringence: revPBE+D3, of the electrons alone, at long wavelengths; in size", "refractive index: revPBE+D3, of the electrons alone, at long wavelengths"], "in_general": "Perturbation theory gives the electronic permittivity and, except in most magnets, the Born charges. Where it can't take the ground state's functional, another stands in. Harmonic vibrations give the ions' part. Against measurements, r²SCAN's electronic permittivity was typically 5% off (HSE06's 2%), at worst 31% high or 66% low, and the top frequency 3%. Across 120 crystals, r²SCAN's static permittivity was typically 4% off below 20, and 21% above. Our DFT code gives the electrons' response and force constants. A repeat uses VASP. Our own scripts take slopes where runs give only forces or Berry phases, impose symmetry and sum rules, find the modes, and apply Gonze and Lee's formulas."}, "notes": ["Our DFT code calculated the response to a field and the vibrations at Γ by perturbation theory in revPBE+D3, for the relaxed crystal. The k-mesh may be coarse for the vibrations. It wasn't refined further, since a small error in their forces would change the static permittivity by under 4%."], "structure": {"cell": {"a": 5.809, "c": 11.854}, "sites": [["Ba", "1a", 0, 0, 0], ["Ba", "2d", "1/3", "2/3", 0.2121], ["Ba", "2d", "1/3", "2/3", 0.5685], ["Ta", "2c", 0, 0, 0.3147], ["Ta", "2d", "1/3", "2/3", 0.8961], ["O", "3e", 0.5, 0, 0], ["O", "6i", 0.1642, 0.8358, 0.3872], ["O", "6i", 0.1684, 0.8316, 0.8087]], "relaxed_in": "revPBE+D3", "starting_structure": "a measured one from the Crystallography Open Database"}, "values": {"electronic_permittivity": 4.72, "static_permittivity": 42.5, "refractive_index": 2.172, "birefringence": 0.119, "lowest_optical_vibration_at_Γ_in_cm⁻¹": 64, "highest_vibration_at_Γ_without_the_longitudinal_shift_in_cm⁻¹": 842, "highest_vibration_at_Γ_with_the_longitudinal_shift_in_cm⁻¹": 845}, "notes_on_the_results": {"notes": ["Electronic permittivity ε∞, with the ions held: 4.89 in the plane of a and b and 4.38 along c, with a mean of 4.72. Well below the gap and above the vibrations, the mean gives a refractive index of 2.172, and the birefringence is 0.119, with the lower index for a field along c.", "Born charges in e, as means over directions, with their range over an element's sites: Ba +2.68 to +3.16, Ta +5.72 to +7.04, O −2.97 to −2.41.", "Static permittivity, with the ions free and the cell held: 53.6 in the plane of a and b and 20.3 along c, with a mean of 42.5. Of the 37.8 that the ions add to the mean, 11.4 comes from the vibration at 180 cm⁻¹ (kinetic energy 50% O and 47% Ta), 8.00 from that at 64 cm⁻¹ (74% Ba and 17% Ta) and 5.71 from that at 125 cm⁻¹ (87% O). The polar vibrations' mean frequency, weighted by what each adds and taken over inverse squares, is 107 cm⁻¹.", "Optical vibrations at Γ, without the longitudinal shift, run from 64 to 842 cm⁻¹, and number 69. The lowest one's kinetic energy is 74% Ba and 17% Ta, and the highest one's 98% O. With the field that a long polar wave brings, the highest frequency in any direction is 845 cm⁻¹."]}, "run_times": {"this_calculation": ["Our DFT code, revPBE+D3 DFPT Γ-point phonons, permittivity and Born charges with their ground state (24 atoms, 36 k-points, further k-points of its own for the field's response): 31 s on 16 vCPUs (AMD EPYC)."]}}